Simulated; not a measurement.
{"formula": "HoCoIn5", "space_group": "P4/mmm", "property": "electric field gradients and quadrupole couplings", "method": {"name": "r²SCAN", "program": "our DFT code", "known_error": "In our tests on 74 crystals, 83 quadrupole couplings of various elements lay typically 10% from the measured ones, and within 25% four times in five, though small ones can be far off."}, "notes": ["The gradients are for atoms at rest. Vzz is the tensor's principal value of largest size. A coupling is the size of eQVzz/h, for the isotope's tabulated quadrupole moment Q (Stone, IAEA, INDC(NDS)-0833, 2021). A site's number counts its element's sites in the structure's order.", "Spin–orbit coupling is left out, which can move the gradients at and beside In. In our tests it moved some heavy elements' by next to nothing, and Bi's in Bi₂Se₃ by over half.", "In our tests on five metals of lanthanides with 4f in the core, each relaxed in both codes, our DFT code's and VASP's gradients at atoms other than the lanthanide and Pt differed by up to a quarter, and small ones and their asymmetries by more.", "Any hyperfine field from the 4f moments of Ho is left out.", "The remaining notes are on the crystal's structure and ground state.", "Ho is calculated as trivalent, with its 4f electrons held in the core, so their moment and levels are left out. Its PAW file is pslibrary's, regenerated with an added f projector that was set by agreement with VASP."], "caution": "Some of these results are doubtful; see the notes after them.", "structure": {"cell": {"a": 4.533, "c": 7.42}, "sites": [["Ho", "1a", 0, 0, 0], ["Co", "1b", 0, 0, 0.5], ["In", "1c", 0.5, 0.5, 0], ["In", "4i", 0, 0.5, 0.3067]], "relaxed_in": "r²SCAN", "starting_structure": "a measured one from the Crystallography Open Database"}, "values": {"sites": {"Ho": {"Vzz_1e21_V_per_m2": null}, "Co": {"Vzz_1e21_V_per_m2": null}, "In1": {"Vzz_1e21_V_per_m2": 10.0, "asymmetry": 0.0, "Vzz_axis": "along c", "isotope": "115In", "quadrupole_coupling_size_MHz": 187, "highest_NQR_line_MHz": 31.1}, "In2": {"Vzz_1e21_V_per_m2": 19.4, "asymmetry": 0.46, "Vzz_axis": "at right angles to c", "isotope": "115In", "quadrupole_coupling_size_MHz": 361, "highest_NQR_line_MHz": 59.2}}}, "ground_state": {"method": "r²SCAN", "program": "our DFT code", "energy_above_hull_meV_per_atom": 0, "magnetic_order_without_4f_moments": "none"}, "notes_on_the_results": {"notes": ["In 10²¹ V/m², Vzz comes out as −0.08 (asymmetry 0.00) at Ho. That isn't given as a value, since the 4f electrons are frozen as a round shell, which leaves out their own gradient.", "In 10²¹ V/m², Vzz comes out as +0.26 (asymmetry 0.00) at Co. That isn't given as a value, since it changes much with the k-points.", "By Löwdin's projections, In1's p orbital along the axis of Vzz holds 0.62 electrons, and the two across it 0.74 each on average; In2's p orbital along the axis of Vzz holds 0.53 electrons, and the two across it 0.77 each on average. These counts move charge from anions to cations, so they compare only between sites with like neighbours, and to about 0.03 electron. In our tests such counts followed large changes of a gradient, but not always those of about 10%."]}, "run_times": {"this_property": ["Our DFT code, r²SCAN single point with electric field gradients (7 atoms, 2,592 k-points): 19 s on 16 vCPUs (AMD EPYC).", "Our DFT code, r²SCAN single point with electric field gradients (7 atoms, 1,210 k-points): 23 s on 4 vCPUs (AMD EPYC).", "Our DFT code, r²SCAN single point (7 atoms, 576 k-points): 23 s on 4 vCPUs (AMD EPYC).", "Together these used 8.1 vCPU-minutes."]}}